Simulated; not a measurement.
{"formula": "NpH2F4", "space_group": "P2/m", "property": "effective masses", "method": {"name": "r²SCAN+rVV10 without spin–orbit coupling or phonons, as the bare bands' conductivity masses, averaged over each edge's carriers at 300 K", "program": "The DFT code and BoltzTraP2 26.3.1"}, "notes": ["The layers lie in the ab plane.", "A carrier's mass is the harmonic mean over directions.", "The distance to the next band is the least at one k-point, among the states within 0.1 eV of the edge.", "A density-of-states mass is that of one band with both spins which would hold as many carriers.", "The moments are held in their order, which a real crystal may have lost at 300 K. Another order, even of nearly the same energy, can halve or double a heavy mass.", "Values are capped at 50 mₑ. A heavier mass is only rough, and the interpolation's noise can make it far too light.", "In reality an actinide's 5f bands are much changed by spin–orbit coupling and by correlation, which are left out, so the figures for any edge that is made of them are only a rough guide.", "Coordinates of k are in the reciprocal axes of the conventional cell.", "The remaining notes are on the crystal's structure and ground state.", "A partly filled 5f shell has several states in r²SCAN, and a calculation can end in one that is up to 0.1 eV per atom above the lowest, with another gap and another ranking of the magnetic orders.", "The ground state's moments on neptunium are the spins alone, without the orbital moments that spin–orbit coupling brings. The real moments on neptunium, and their order, may be quite different, or they may vanish.", "r²SCAN puts the filled 5f levels of neptunium too high and the empty ones too low, so the real gap may be much wider than r²SCAN's, as it was by 1.5 to 2 eV in our tests of three dioxides.", "With spin–orbit coupling a gap in r²SCAN+rVV10 is usually too narrow, so it needn't be nearer the real one than the gap without.", "r²SCAN+rVV10 can choose the wrong magnetic order, or give one to a crystal that really has none."], "caution": "Some of these results are doubtful; see the notes after them.", "structure": {"cell": {"a": 3.854, "b": 3.82, "c": 7.188, "beta": 93.77}, "sites": [["Np", "1a", 0, 0, 0], ["H", "2n", 0.4582, 0.5, 0.5452], ["F", "2m", 0.5029, 0, 0.8311], ["F", "2n", -0.0289, 0.5, 0.169]], "relaxed_in": "r²SCAN+rVV10", "starting_structure": "a calculated one from the Alexandria database"}, "values": {"electron_mass_mₑ": 9.5, "electron_masses_by_direction_mₑ": {"along b": 3.9, "along a": 17, "normal to the ab plane": "over 50"}, "electron_mass_within_layers_mₑ": 6.3, "electron_density_of_states_mass_mₑ": 7.7, "effective_density_of_conduction_states_at_300_K_per_cm3": 5.3e+20, "conduction_bottom_at": "zone-boundary point k = (0, 0.5, 0.5)", "distance_to_the_next_conduction_band_of_its_spin_eV": 0.15, "distance_to_the_conduction_bottom_of_the_other_spin_eV": 1.04, "hole_mass_mₑ": 6.3, "hole_masses_by_direction_mₑ": {"along b": 2.8, "along a": 9.0, "normal to the ab plane": "over 50"}, "hole_mass_within_layers_mₑ": 4.3, "hole_density_of_states_mass_mₑ": 4.6, "effective_density_of_valence_states_at_300_K_per_cm3": 2.5e+20, "valence_top_at": "zone-boundary point k = (0, 0.5, 0)", "distance_to_the_next_valence_band_of_its_spin_eV": 0.14, "distance_to_the_valence_top_of_the_other_spin_eV": 2.75}, "ground_state": {"method": "r²SCAN+rVV10", "program": "dft", "energy_above_hull_meV_per_atom": 113, "magnetic_order": "ferromagnetic", "kind_of_order_is_decided_in_this_method": false}, "notes_on_the_results": {"notes": ["The conduction band comes within 0.02 eV of its bottom at the zone-boundary point k = (0, 0.5, 0) too.", "Electrons, whose edge lies at the zone-boundary point k = (0, 0.5, 0.5): 3.92 mₑ along b, 16.7 along a and 5000 normal to the ab plane, with a harmonic mean of 9.52. Within the layers the mass runs from 3.92 mₑ along b to 16.7 along a, with a harmonic mean of 6.35. Their band comes within 0.02 eV of that edge at the zone-boundary point k = (0, 0.5, 0), where the gap counts as direct. Their density-of-states mass, that of one band with both spins which would hold as many carriers as all their valleys do, is 7.69 mₑ. At the edge's own wavevector, the next band of its spin lies 0.40 eV higher. Among the states within 0.1 eV of the edge, that vertical distance falls to about 0.15 eV. The other spin's edge lies about 1.04 eV higher.", "Holes, whose edge lies at the zone-boundary point k = (0, 0.5, 0): 2.84 mₑ along b, 8.99 along a and 100 normal to the ab plane, with a harmonic mean of 6.35. Within the layers the mass runs from 2.84 mₑ along b to 9.00 along a, with a harmonic mean of 4.32. Their density-of-states mass, that of one band with both spins which would hold as many carriers as all their valleys do, is 4.64 mₑ. At the edge's own wavevector, the next band of its spin lies 0.29 eV lower. Among the states within 0.1 eV of the edge, that vertical distance falls to about 0.14 eV. The other spin's edge lies about 2.75 eV lower.", "The gap of these bands, 1.21 eV, is well under HSE06's, 3.52, so their edges may be other states than the real ones, or have other shapes.", "The remaining notes are on the crystal's structure and ground state.", "The magnetic order is undecided, since the lowest states are too close to rank with confidence."], "on_the_method": {"known_error": "We have no test on magnets or on bands as narrow as its electrons' and holes', whose masses depend strongly on the functional, and whose real carriers often hop as small polarons."}}, "run_times": {"this_property": ["r²SCAN+rVV10 single point with band energies, 4 runs (7 atoms, 448 k-points, spin-polarised): from 22 s (bands at 152 k-points) to 40 s (bands at 273 k-points) on 16 vCPUs (Intel Xeon), summing to 2.1 min.", "BoltzTraP2, band interpolation and Boltzmann transport (7 atoms, 5 bands, 401 irreducible k-points): 5 s on 4 vCPUs (AMD EPYC).", "Together these used 34 vCPU-minutes."]}}